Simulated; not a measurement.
{"formula": "FePaAsO5", "space_group": "C2/c", "property": "orbital make-up of the electronic states", "method": {"name": "r²SCAN+U (U = 2.5 eV on Fe), with Löwdin's projections of the states", "program": "our DFT code", "known_error": "In our tests on eleven compounds of Cr to Ni, VASP's U, which acts on other orbitals than our DFT code's, gave the d states 1 to 9 points more of the valence edge, in one made the lowest empty state another band's, and moved the d states' centre up by up to 0.4 eV and the anion's p down by up to 0.6 in the five where those were compared, while another choice of orbitals often changes a share by 10 to 60% of itself."}, "notes": ["Our DFT code projects the states on free atoms' orbitals, made orthogonal by Löwdin's method, and our own script averages over energy, so counts and shares are approximate.", "A shell's centre is the mean energy of the middle 80% of its filled states, over all its element's atoms, and its marks are the means around their 10% and 90% points. Its count includes its share of the bonds, so a formally empty shell has one too.", "What a shell has below the lowest energy that is counted, as in the 2s bands of N, O and F, is left out, so its count can be short.", "Energies are from the valence-band top, and states are counted down to −12 eV, or −17 for As 4s. A shell may have gaps between its marks, so its centre is a mean and needn't be a level. Weight in a distant band can pull a mark far out, and the centre too.", "The U lowers the filled states of the shell that it acts on and raises the empty ones, so these figures depend on its size.", "In reality the 5f states of Pa are much changed by spin–orbit coupling and by correlation, which are left out, so their figures are only a rough guide.", "The shares of the highest filled and the lowest empty state are means over any states that are degenerate with them. Those within 0.3 eV can differ, since a flatter band nearby can outweigh that state.", "The rest of the states lies in shells that aren't named, such as most elements' outer s, or in no orbital, as between the atoms. Most metals' empty p shells aren't projected on, so their neighbours' counts and shares take in part of that weight.", "The d shell of Pa is wide enough to take in part of the neighbours' states, so its weight in the filled states can be too high.", "The remaining notes are on the crystal's structure and ground state.", "Few compounds of Pa have been made, so a missing competing phase is likelier than usual.", "In our tests on oxides, the gap in r²SCAN with a U missed measured ones by 0.5 eV on average, and was about as often too wide as too narrow.", "r²SCAN+U can choose the wrong magnetic order, or give one to a crystal that really has none."], "caution": "The crystal's structure or ground state is in some doubt; see the notes after the results.", "values": {"filled_shells": {"Fe 3d": {"electrons_per_atom": 6.1, "centre_eV": -3.39, "lower_mark_eV": -5.6, "upper_mark_eV": -0.4}, "Pa 6d": {"electrons_per_atom": 1.6, "centre_eV": -4.49, "lower_mark_eV": -6.7, "upper_mark_eV": -2.5}, "Pa 5f": {"electrons_per_atom": 1.5, "centre_eV": -3.01, "lower_mark_eV": -5.0, "upper_mark_eV": -1.2}, "As 4s": {"electrons_per_atom": 1.4, "centre_eV": -7.41, "lower_mark_eV": -10.2, "upper_mark_eV": -0.7}, "As 4p": {"electrons_per_atom": 1.6, "centre_eV": -4.78, "lower_mark_eV": -6.2, "upper_mark_eV": -1.4}, "O 2p": {"electrons_per_atom": 4.8, "centre_eV": -3.42, "lower_mark_eV": -5.7, "upper_mark_eV": -1.5}}, "shares_within_0.3_eV_of_the_valence_band_top_percent": {"Fe 3d": 74, "O 2p": 19, "Pa 5f": 3, "As 4s": 2, "As 4p": 1, "the rest": 1}, "shares_within_0.3_eV_of_the_conduction_band_bottom_percent": {"Pa 5f": 95, "As 4p": 1, "Fe 3d": 1, "O 2p": 1, "As 4s": 1, "the rest": 1}, "shares_of_the_highest_filled_state_percent": {"Fe 3d": 60, "O 2p": 29, "As 4s": 4, "Pa 5f": 2, "As 4p": 2, "Pa 6d": 1, "the rest": 1}, "shares_of_the_lowest_empty_state_percent": {"Pa 5f": 92, "As 4p": 4, "O 2p": 1, "Fe 3d": 1, "the rest": 2}}, "structure": {"cell": {"a": 7.216, "b": 10.117, "c": 7.391, "beta": 108.13}, "sites": [["Fe", "4e", 0, 0.01, 0.25], ["Pa", "4c", 0.25, 0.25, 0], ["As", "4e", 0, 0.4839, 0.25], ["O", "4e", 0, 0.8053, 0.25], ["O", "8f", 0.0455, 0.3685, 0.096], ["O", "8f", 0.1768, 0.0684, 0.1166]], "relaxed_in": "r²SCAN+U (U = 2.5 eV on Fe)", "starting_structure": "a calculated one from the Alexandria database"}, "ground_state": {"method": "r²SCAN+U", "program": "our DFT code", "energy_above_hull_meV_per_atom": 231, "magnetic_order": "antiferromagnetic"}, "notes_on_the_results": {"notes": ["The remaining notes are on the crystal's structure and ground state.", "The electrons with a U may settle in several states, and this is the lowest that a search found in this cell."]}, "run_times": {"this_property": ["Our DFT code, r²SCAN+U single point with density of states (32 atoms, 48 k-points, 360-point k-mesh for the density of states, spin-polarised): 9.4 min on 16 vCPUs (Intel Xeon)."]}}